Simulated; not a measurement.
{"formula": "Mg2Zn4Ga3", "space_group": "P-1", "property": "electric field gradients and quadrupole couplings", "method": {"name": "r²SCAN", "program": "dft", "known_error": "In our tests on 74 crystals, 83 quadrupole couplings of various elements lay typically 10% from the measured ones, and within 25% four times in five, though small ones can be far off."}, "notes": ["The gradients are for atoms at rest. Vzz is the tensor's principal value of largest size. A coupling is the size of eQVzz/h, for the isotope's tabulated quadrupole moment Q (Stone, IAEA, INDC(NDS)-0833, 2021). A site's number counts its element's sites in the structure's order.", "The remaining notes are on the crystal's structure and ground state.", "The crystal's structure is within 0.1 Å of space group C2/m."], "caution": "Some of these results are doubtful; see the notes after them.", "values": {"sites": {"Mg": {"Vzz_1e21_V_per_m2": -0.5, "asymmetry": 0.62, "isotope": "25Mg", "quadrupole_coupling_size_MHz": 2.39, "highest_NQR_line_MHz": 0.673}, "Zn1": {"Vzz_1e21_V_per_m2": 2.5, "asymmetry": 0.04, "isotope": "67Zn", "quadrupole_coupling_size_MHz": 7.37, "highest_NQR_line_MHz": 2.21}, "Zn2": {"Vzz_1e21_V_per_m2": 2.36, "asymmetry": 0.36, "isotope": "67Zn", "quadrupole_coupling_size_MHz": 6.95, "highest_NQR_line_MHz": 2.03}, "Ga1": {"Vzz_1e21_V_per_m2": -7.86, "asymmetry": 0.3, "Vzz_axis": "at 20° to its shortest bond (to Zn)", "isotope": "69Ga", "quadrupole_coupling_size_MHz": 32.5, "highest_NQR_line_MHz": 16.5}, "Ga2": {"Vzz_1e21_V_per_m2": 3.33, "asymmetry": 0.75, "Vzz_axis": "at 44° to its shortest bond (to Ga)", "isotope": "69Ga", "quadrupole_coupling_size_MHz": 13.8, "highest_NQR_line_MHz": 7.5}}}, "structure": {"cell": {"a": 4.112, "b": 5.233, "c": 8.124, "alpha": 71.97, "beta": 75.51, "gamma": 66.99}, "sites": [["Mg", "2i", 0.4995, 0.2657, 0.7351], ["Zn", "2i", 0.215, 0.8556, 0.7133], ["Zn", "2i", 0.2655, 0.3794, 0.0896], ["Ga", "1a", 0, 0, 0], ["Ga", "2i", 0.1427, 0.278, 0.4393]], "relaxed_in": "r²SCAN", "starting_structure": "a calculated one from the Alexandria database"}, "ground_state": {"method": "r²SCAN", "program": "dft", "energy_above_hull_meV_per_atom": 59, "magnetic_order": "none"}, "notes_on_the_results": {"notes": ["By Löwdin's projections, Ga1's p orbital along the axis of Vzz holds 1.24 electrons, and the two across it 1.11 each on average; Ga2's p orbital along the axis of Vzz holds 0.91 electrons, and the two across it 1.09 each on average. These counts move charge from anions to cations, so they compare only between sites with like neighbours, and to about 0.03 electron. In our tests an imbalance of under 0.2 electron followed the gradient poorly.", "At Mg, Zn1 and Zn2, a coarser mesh of k-points may change the gradient by up to a quarter, or by 0.04 × 10²¹ V/m² where it is small."]}, "run_times": {"this_property": ["r²SCAN single point with electric field gradients, 2 runs (9 atoms): 31 s (1,248 k-points) and 55 s (2,720 k-points) on 16 vCPUs (AMD EPYC).", "r²SCAN single point (9 atoms, 700 k-points): 27 s on 16 vCPUs (AMD EPYC).", "Together these used 30 vCPU-minutes."]}}